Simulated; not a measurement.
{"property": "capture of carriers at a defect's level", "host": "α-quartz SiO₂", "formula": "SiO2", "space_group": "P3_221", "defect": "F on a site of O next to F on a site of O", "symbol": "F_O–F_O", "level": "(0/-1)", "method": "Every value is calculated by DFT, and not measured, in our plane-wave PAW DFT code. Each is under its method's name: the screened hybrid HSE06; DD-r²SCAN, which is r²SCAN with a share of 1/ε∞ = 0.417 of unscreened exact exchange; the middle-range hybrid HISS; or plain r²SCAN, whose gap is too narrow. The cell has 144 sites, on r²SCAN's lattice, with one mean-value k-point and smooth cutoffs centred on 510 eV (HSE06 and HISS) and 570 eV (DD-r²SCAN and r²SCAN). Each charge's start came from a search of many sites, shapes and spins in r²SCAN and HSE06, on an earlier build. HSE06 relaxed those starts. To find two states that a downhill path joins, one charge's structure is then given the other charge and relaxed. Each method relaxed both states at those spins, and followed each along the line through the minima, with closed shells kept unpolarised. Lower electronic states were searched for at both minima's structures, and not at the other points. The points take a looser SCF tolerance than the default, which moved a test's energy by under 0.2 meV. Where the carrier leaves its orbital on the defect, the difference of the two curves is extended as a straight line. Levels have Kumagai and Oba's correction (Phys. Rev. B 89, 195205), and count from that method's own band edges. The ions beyond the cell are added, as a second vibration that a point charge displaces, to the relaxation energies, Huang–Rhys factors, light, barriers and cross-sections. Cross-sections follow Alkauskas, Yan and Van de Walle (Phys. Rev. B 90, 075202), on each method's anharmonic curves. All take HSE06's electron–phonon coupling with the bands within 26 meV of the edge, uncorrected for the cell's charge, and a point charge's Sommerfeld factor at HSE06's harmonic mean mass. That analysis is by our own code. There is no spin–orbit coupling, dispersion term, vibrational entropy or narrowing of the gap by vibrations.", "lab_check": {"result": "This kind missed most of the marks that were set before it was compared with measurements. Only its levels passed. The figures are HSE06's, mostly for Si, Ge and GaN, and no gate oxide or silicon nitride was checked.", "levels": "Passed in HSE06 and DD-r²SCAN, and missed in the other two. 55 of 57 were found, and missed by 0.13 eV on average (10% of the gap), and by up to 0.67. DD-r²SCAN's missed by 0.13, HISS's by 0.18 and r²SCAN's by 0.28. Differences within a host missed by 0.14 eV, which is 90% of their mean size, though those over 0.2 eV had the right sign in 93% of pairs. The only three in oxides (Ga₂O₃ and ZnO) were all about 0.4 eV too shallow (34 to 71% of their depth). HSE06's gaps of GaN and AlN are 8% too narrow, and the other hybrids' 5 to 16% too wide. Oxides' gaps may be further off.", "relaxation_energies": "Missed. 20 were too large by 0.17 eV on average (53% of the measured mean), as an offset and not a factor, and the other hybrids' were larger still. In GaN about 0.07 eV of that comes from how the measured ones are defined. Changes within a host were good to 28%, and those over 0.1 eV had the right sign in 96% of pairs. Ten phonon energies were 37% too low, largely as they leave out the ions beyond the cell.", "light": "Missed. All 16 energies were too low, by 0.45 eV on average (17%; DD-r²SCAN's missed by 12% and HISS's by 11%) and by up to 1.3 in ZnO, though changes over 0.2 eV within a host all had the right sign. Ten widths in GaN were within 11% on average, but their order was unreliable.", "cross_sections": "Missed badly. 30 of 44 got a value. The 16 that release under three times their relaxation energy were off by a median factor of 10, and by up to 10⁵. The other 14 were off by a median factor of about 6,000, and by up to 10¹⁰ or more, nearly all too low, as were all 7 at attractive centres.", "barriers": "Missed. The cross-sections' own had a value for only 11, which missed by 0.02 eV on average, or as much as their size. Of the 16 classical barriers on the curves, 8 were under 0.1 eV, and the rest were 0.12 to 2.3 eV. So a high barrier or a small cross-section here doesn't show that the real capture is slow."}, "known_error": "A random sample, of 69 levels of 25 defects, was repeated in HSE06 in a cell about twice as large, at one k-point. In gaps over 2 eV the levels moved by 0.3% of the gap on average, the relaxation energies by 1.5% of their mean and the barriers by 5% of theirs. In narrower gaps those were 1.3%, 7% and 27%, the last mostly in a few cases. Cross-sections typically moved under twofold, but at worst by over 10⁵ (in Ge). By the later, fuller set of those repeats, about one in nine distances between the minima, and one in seven Huang–Rhys factors, moved by 10% or more. Searching 26 crossings in all coordinates changed their barriers by about 20% of their mean, and lowered 5 by over 0.1 eV. In a small cell, VASP's HSE06 repeated 172 sums of the two relaxation energies to 0.3% of their mean in the wider gaps, and to 0.5% in the narrower. In one more it ended in another electronic state, and was 55% higher. A barrier that rests on an extended curve is rough. Searching 61 defects again, with three times the random moves, found a lower state at 7 of their 183 stable charges (4%).", "definitions": "Q is the mass-weighted distance along the straight line from the higher charge's minimum (x = 0) to the lower's (x = 1). A charge's relaxation energy is its energy at the other's structure above its own minimum. Its phonon energy is from the cell's curvature along Q about that minimum, and its Huang–Rhys factor counts the phonons in its relaxation. A barrier on the curves is the least classical energy at which the two states meet, with the carrier at its band's edge. Tunnelling or a crossing off the line can make a real activation energy far lower, and a repulsive centre's field adds to it. Marcus's is (released − λ)²/4λ, for the mean relaxation energy λ, where the two are within twofold. A capture is inverted if it releases more than the final charge's relaxation energy. Light's energies are vertical ones, between the level and that band's edge. They're given where they lie in the gap and both charges keep the carrier on the defect, and don't show that it glows. A width is at half height, for a Gaussian. It takes one vibration along the line for all those in the cell, and so is narrower than they would give wherever soft and stiff ones both take part. A cross-section is for direct capture by many phonons alone, into one final structure, and is the coefficient over √(3kT/m), with the density-of-states mass. It leaves out capture through excited or hydrogen-like states, other vibrations, Auger capture and light, so a real one can be far larger. The carrier is taken to be in its band, though many oxides trap holes by themselves. A host's atom between the sites, with an empty site beside it, has sometimes just swung aside by about 1 Å, with its bonds whole. A small v is a vacancy.", "notes_with_values_in_HSE06_unless_they_name_another_method": ["Some of these results are doubtful; see the notes after them."], "band_gap_eV": {"HSE06": 7.82, "DD-r²SCAN": 10.58, "HISS": 8.97, "r²SCAN": 6.61}, "level_above_valence_band_eV": {"HSE06": 7.35, "DD-r²SCAN": 9.18, "HISS": 8.22, "r²SCAN": 6.41}, "distance_between_the_minima_u½Å": {"HSE06": 9.32, "DD-r²SCAN": 9.43, "HISS": 9.46, "r²SCAN": 9.41}, "longest_move_of_an_atom_Å": {"HSE06": 1.34, "DD-r²SCAN": 1.33, "HISS": 1.35, "r²SCAN": 1.38}, "part_of_each_relaxation_energy_from_ions_beyond_the_cell_eV": 0.33, "states": [{"charge": 0, "net_spin_μB": 0, "structure_in_HSE06": "One F lies between the sites, with 1 Si at 1.60 Å. One F lies 0.81 Å from a 2-fold site of O, with 1 Si at 1.59 Å. A 2-fold site of O is empty, 1.43 Å from the F and 3.35 Å from the F. Those two atoms are 2.30 Å apart. Of the host's other atoms, these have drawn together: Si–Si from 3.06 to 2.34 Å.", "relaxation_energy_eV": {"HSE06": 2.02, "DD-r²SCAN": 2.13, "HISS": 2.12, "r²SCAN": 2.0}, "phonon_energy_meV": {"HSE06": 21, "DD-r²SCAN": 21, "HISS": 21, "r²SCAN": 21}, "Huang_Rhys_factor": {"HSE06": 84.0, "DD-r²SCAN": 89.0, "HISS": 88.0, "r²SCAN": 82.0}}, {"charge": -1, "net_spin_μB": 1, "structure_in_HSE06": "One Si lies between the sites, with 1 F at 1.64 Å, 2 O at 1.70 to 1.71 Å and 1 Si at 2.35 Å. One F lies between the sites, with 1 Si at 1.64 Å. One F lies 0.50 Å from a 2-fold site of O, with 1 Si at 1.57 Å. A 4-fold site of Si is empty, 1.06 Å from the Si, 1.56 Å from the F and 2.09 Å from the F. A 2-fold site of O is empty, 1.23 Å from the Si, 1.30 Å from the F and 3.07 Å from the F. The two empty sites are 1.62 Å apart.", "relaxation_is_a_rough_one_from_an_extended_curve_in": "HSE06, DD-r²SCAN, HISS and r²SCAN", "relaxation_energy_eV": {"HSE06": 2.05, "DD-r²SCAN": 2.14, "HISS": 2.15, "r²SCAN": 1.99}, "phonon_energy_meV": {"HSE06": 21, "DD-r²SCAN": 21, "HISS": 21, "r²SCAN": 21}, "Huang_Rhys_factor": {"HSE06": 86.0, "DD-r²SCAN": 90.0, "HISS": 91.0, "r²SCAN": 83.0}}], "electron_capture": {"reaction": "F_O–F_O(0) + e⁻ → F_O–F_O(-1)", "centre": "neutral", "energy_released_eV": {"HSE06": 0.47, "DD-r²SCAN": 1.4, "HISS": 0.75, "r²SCAN": 0.2}, "barrier_rests_on_an_extended_curve_in": "DD-r²SCAN and r²SCAN", "Marcus's_barrier_eV": {"HSE06": 0.3, "DD-r²SCAN": 0.06, "HISS": 0.22, "r²SCAN": 0.41}, "absorbed_light_that_frees_the_carrier_eV": {"HSE06": 2.49, "DD-r²SCAN": 3.53, "HISS": 2.88, "r²SCAN": 2.2}, "direct_multiphonon_cross_section_at_300_K_cm²": {"HSE06": 2.8e-23, "DD-r²SCAN": 5.2e-17, "HISS": 9e-22, "r²SCAN": "under 1e-24"}, "its_range_among_the_hybrids_in_decades": 6.3, "in_HSE06": {"coupling_eV_per_u½Å": 0.0065, "coupling_taken_at": "F_O–F_O(-1)", "Sommerfeld_factor_at_300_K": 1.0, "coefficient_at_300_K_cm³_per_s": 4.6e-16, "cross_section_cm²": {"150 K": "under 1e-24", "450 K": 6.5e-21}, "its_activation_energy_near_300_K_eV": 0.42}}, "hole_capture": {"reaction": "F_O–F_O(-1) + h⁺ → F_O–F_O(0)", "centre": "attractive", "energy_released_eV": {"HSE06": 7.35, "DD-r²SCAN": 9.18, "HISS": 8.22, "r²SCAN": 6.41}, "barrier_on_the_curves_eV": {"HSE06": "over 2.5", "DD-r²SCAN": "over 2.5", "HISS": "over 2.5", "r²SCAN": "over 2.5"}, "Marcus's_barrier_eV": {"HSE06": "over 2.5", "DD-r²SCAN": "over 2.5", "HISS": "over 2.5", "r²SCAN": 2.43}, "emitted_light_eV": {"HSE06": 5.33, "DD-r²SCAN": 7.05, "HISS": 6.1, "r²SCAN": 4.41}, "its_width_at_0_K_eV": {"HSE06": 0.55, "DD-r²SCAN": 0.56, "HISS": 0.56, "r²SCAN": 0.55}, "doubts_on_the_cross_section": "In HSE06 the capture releases over three times its relaxation energy, where one vibration gives far too little, and other routes usually take over. An attractive centre often captures much faster through its hydrogen-like states.", "direct_multiphonon_cross_section_at_300_K_cm²": {"HSE06": "under 1e-24", "DD-r²SCAN": "under 1e-24", "HISS": "under 1e-24", "r²SCAN": "under 1e-24"}, "in_HSE06": {"coupling_eV_per_u½Å": 0.0057, "coupling_taken_at": "F_O–F_O(-1)", "Sommerfeld_factor_at_300_K": 63.0}}, "agreement_between_methods": {"the_level_lies": {"in the gap's upper half": "HSE06, DD-r²SCAN, HISS and r²SCAN"}, "the_lower_barrier_on_the_curves_is": {"the electron's": "HSE06, DD-r²SCAN, HISS and r²SCAN"}, "the_electron's_capture_is": {"not inverted": "HSE06, DD-r²SCAN, HISS and r²SCAN"}, "the_hole's_capture_is": {"inverted": "HSE06, DD-r²SCAN, HISS and r²SCAN"}, "range_of_λ_among_the_hybrids_as_percent_of_its_mean": 5}, "atoms_in_HSE06": {"orbital_that_takes_the_carrier": "By Löwdin's projections at x = 0.5 and one k-point, which can make like atoms differ, it has 43% on Si1 (mostly p), 26% on Si3 (mostly p), 6% on O1 (mostly s) and 6% on O3 (mostly p), and 3% on the half of the atoms that is furthest from the defect.", "bonds_and_near_distances_that_change_most_Å_from_0_to_-1": ["O1–Si1 1.618 → 1.706", "Si1–O2 1.627 → 1.700", "Si3–O3 1.626 → 1.677", "Si4–O1 1.625 → 1.580", "Si3–O4 1.624 → 1.668", "Si3–O5 1.610 → 1.646"], "columns": "atom | place at x = 0, in Å from the defect's middle | move to x = 1, in Å | moments at x = 0 and 1, in μB", "nearest_atoms": ["F1 | 0.28 0.11 0.54 | -0.98 0.73 -0.55 | 0.00 0.03", "F2 | -0.69 -1.58 -0.68 | 0.50 0.06 0.42 | 0.00 0.00", "Si1 | 0.56 1.01 -0.75 | -0.17 0.40 -0.33 | 0.00 0.42", "Si2 | -1.30 -1.88 0.76 | 0.11 0.04 0.14 | 0.00 0.00", "Si3 | 1.43 2.69 0.62 | 0.04 -0.15 0.05 | 0.00 0.24", "O1 | -0.70 1.11 -1.77 | 0.08 -0.08 -0.64 | 0.00 0.06", "O2 | 1.77 0.31 -1.57 | -0.12 0.06 0.02 | 0.00 0.03", "O3 | 2.24 1.98 1.83 | 0.05 0.06 0.21 | 0.00 0.05", "O4 | 0.46 3.78 1.34 | -0.01 -0.09 -0.02 | 0.00 0.01", "O5 | 2.52 3.36 -0.36 | 0.15 -0.03 0.22 | 0.00 0.01", "Si4 | -2.01 0.71 -2.65 | -0.08 -0.05 -0.22 | 0.00 0.01"]}, "curves_in_HSE06": {"columns": "x | Q in u½Å | the cell's energy in eV above its own minimum, of F_O–F_O(0) | of F_O–F_O(-1). Brackets mark a point that the curve leaves out, as one charge's electrons are changing their state there or before it, and a dash one that wasn't obtained.", "points": ["-0.62 | -5.79 | 2.616 | (3.551)", "-0.47 | -4.40 | 1.419 | (2.449)", "-0.33 | -3.04 | 0.628 | (1.685)", "-0.19 | -1.78 | 0.195 | (1.265)", "0.00 | 0.00 | 0.000 | (1.068)", "0.10 | 0.93 | 0.041 | (1.077)", "0.20 | 1.86 | 0.145 | (1.076)", "0.30 | 2.80 | 0.285 | (1.014)", "0.40 | 3.73 | 0.440 | 0.882", "0.50 | 4.66 | 0.599 | 0.704", "0.60 | 5.59 | 0.761 | 0.509", "0.70 | 6.53 | 0.933 | 0.318", "0.80 | 7.46 | 1.134 | 0.155", "0.90 | 8.39 | 1.380 | 0.042", "1.00 | 9.32 | 1.690 | 0.000", "1.19 | 11.06 | 2.489 | 0.170", "1.34 | 12.54 | 3.442 | 0.620", "1.51 | 14.06 | 4.719 | 1.414", "1.67 | 15.62 | 6.379 | 2.620"]}, "host_crystal": {"primitive_cell_Å": ["4.9192 0.0000 0.0000", "-2.4596 4.2602 0.0000", "0.0000 0.0000 5.4160"], "supercell_matrix": [[-2, 1, 0], [-2, -3, 0], [2, 1, 2]], "nearest_image_Å": 13, "means_over_directions_in_r²SCAN": {"optical_permittivity": 2.4, "static_permittivity": 4.5, "mean_longitudinal_optical_phonon_meV": 124}, "masses_of_one_band_and_valley_in_HSE06": {"electron": {"density_of_states": 0.49, "harmonic_mean": 0.49}, "hole": {"density_of_states": 4.2, "harmonic_mean": 3.0}}}, "notes_on_the_results": {"notes_with_values_in_HSE06_unless_they_name_another_method": ["This F_O–F_O(0) lies 0.36 eV above the lowest that was found at that charge, and so is metastable. The level between the two charges' lowest states is at 7.71 eV from the valence band's edge.", "In F_O–F_O(0), F has left its site.", "In F_O–F_O(-1), F has left its site.", "F_O–F_O(-1) is never the lowest charge (a negative U), by at least 0.60 eV: 0 and -2 are equal at 7.11 eV from the valence band's edge.", "In HSE06, DD-r²SCAN, HISS and r²SCAN an atom moves by over 0.6 Å, so one straight vibration describes the change only roughly.", "A level that involves a strongly relaxed state can depend on the cell. "]}, "run_times": ["HSE06 relaxation and search for lower electronic states in our DFT code, 4 runs (144 atoms): 19 to 30 s each on one H100.", "HSE06 in our DFT code: both charges' relaxations, the points of both curves, and the searches for lower electronic states (144 atoms): 144 s on one H100.", "HSE06 relaxation of the perfect supercell, and band edges in the primitive cell, in our DFT code (144 atoms): 15 s on one H200.", "HSE06 electron–phonon couplings with the band edges in our DFT code (144 atoms): 83 s on one H100.", "DD-r²SCAN in our DFT code: both charges' relaxations, the points of both curves, and the searches for lower electronic states (144 atoms): 263 s on one H100.", "DD-r²SCAN relaxation of the perfect supercell, and band edges in the primitive cell, in our DFT code (144 atoms): 16 s on one H200.", "HISS in our DFT code: both charges' relaxations, the points of both curves, and the searches for lower electronic states (144 atoms): 208 s on one H100.", "HISS relaxation of the perfect supercell, and band edges in the primitive cell, in our DFT code (144 atoms): 24 s on one H200.", "r²SCAN in our DFT code: both charges' relaxations, the points of both curves, and the searches for lower electronic states (144 atoms): 953 s on 32 vCPUs (Intel Xeon Platinum 8488C).", "r²SCAN relaxation of the perfect supercell, and band edges in the primitive cell, in our DFT code (144 atoms): 10 s on 32 vCPUs (AMD EPYC)."]}